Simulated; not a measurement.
{"material": "amorphous SiO₂/largely crystalline HfO₂ with an oxide layer of Dy, at 3.6×10¹⁴ cations/cm²", "family": "thinner and thicker dipole layers between amorphous silica and largely crystalline hafnia", "design": {"dopant": "Dy", "codopant": null, "share": 50, "cations": 4}, "added_cations_1e14_per_cm2": {"Dy": 3.63}, "method": "Learned potentials made this structure. NEP89 quenched the two films, and PET-MAD relaxed them, and then, with every mass set to 25 u, melted the middle of the stack at 5000 K, held it at 3200 K for 4.5 ps, cooled it to 1400 K in 9 ps and then to 100 K, and relaxed it. r²SCAN in our DFT code at 500 eV (PAW, Γ point, dipole correction) then relaxed it for up to 12 steps, towards 0.12 eV/Å. Atoms tagged 0 stayed where the potentials put them, and those tagged 2 moved as one body. The undoped stacks' and crystalline oxides' values were calculated beforehand in our DFT code, with the same PAW files. A threshold shift is the vacuum step of a blank, which is the same stack with a layer of HfO₂, less this stack's. The learned potential is poor for open 4f shells, so it melted Y in place of Dy, and only the DFT relaxation tells the two apart. There Dy is trivalent, with its 4f electrons held in the core, so their levels are left out of the gap. The blank's layer has as many cations as this one. What HSE06 adds to the blank is taken from a blank with eight. No cell was tested for whether bonds still join the silica to the hafnia.", "check_against_measurements": "At this dose the method failed its check. With La, Al and Y, mean shifts from the blank were 0.165 V off, where predicting no shift gives 0.166, though the three came out in the measured order. From the stack with no layer, which wasn't the check's zero, they were 0.05 V off. The measured values were interpolated or scaled from other doses, and the other elements and quantities are unchecked at this one. Measured with Dy alone, in other stacks: about −0.25 V from a 1 nm cap, of which an unknown share reached the interface (Van Elshocht et al., Journal of Vacuum Science and Technology B 27, 209, 2009).", "limits": "There is no silicon channel, gate metal or fixed charge, and the layer was put at the interface by hand. The potentials have no explicit long-range electrostatics. PET-MAD's energies favour large dipoles more than r²SCAN's do, so it probably exaggerates differences between layers. The slab's free faces can set its gap. The melt's height is fixed by an assumed volume for each oxide, which the added thickness mostly repeats.", "note": "This is one small glass. Its step scatters from glass to glass by 0.6 to 1.2 V, depending on the layer, so only the mean of many is a prediction. A state's shares are as our DFT code divides it among the atoms, and another division would give other shares.", "caution": "Some of these results are doubtful; see the notes after them.", "zero_of_the_shifts": "The blank only adds HfO₂ to HfO₂, which should shift nothing, yet its vacuum step lies 0.21 ± 0.05 V from that of the stack with no layer, for an unknown cause. So the zero of these shifts is unsure by about that much, and those from the blank were mostly more negative than the measured ones. This layer's mean shift is negative from the blank and positive from the stack with no layer, so the calculation doesn't show which way it moves a threshold.", "threshold_shift_of_all_cells_V": {"mean": -0.096, "standard_error": 0.072, "cells": 127, "mean_from_the_stack_with_no_layer": 0.116}, "r2SCAN": {"vacuum_step_hafnia_less_silica_eV": -0.904, "slab_gap_eV": 4.196, "highest_filled_state_shares": {"O": 0.95, "Si": 0.0, "Hf": 0.05, "Dy": 0.0}, "lowest_empty_state_shares": {"O": 0.52, "Si": 0.03, "Hf": 0.3, "Dy": 0.15}, "threshold_shift_V": -1.571, "largest_force_left_eV_per_angstrom": 0.057, "dopants": {"Dy": {"effective_coordination_number": 5.35, "oxygen_bond_angstrom": 2.286, "share_of_its_oxygens_on_Si": 0.61, "share_of_its_oxygens_on_Hf": 0.7}}, "Si_O_Si_bridges": 41, "oxygens_on_one_Si": 14, "O_O_bonds": 0}, "structure_from_the_learned_potentials": {"cell_angstrom": [10.5, 10.5, 28.0], "elements": "O O O O O O Si Si Si O O O Si O Si Si Si Si O O O O O Si O O O Si O O Si O O O Si O O O Si O O Si O O O O O Si Si O Si O O O O O Si O O Si O Si O Si Si Si O O Si O O O O Hf Hf O Hf Hf O O Hf O O O Hf O O O O O O O Hf O Hf O O O O O Hf Hf O O O Hf Hf Hf O Hf O Hf O O O Hf O Hf O O O O O Hf O O O O O Hf O O Hf O Hf O O O Hf O O Hf Hf O O O Dy O Dy Dy Dy O O O", "tags": "1100110000001101000110000111010110110110110000010000101110000101010101111222211212222121212221212122212221121111211212122121111222121111111122121111111111", "positions_angstrom": [[0.518, 5.264, 12.757], [4.033, 8.078, 10.563], [2.245, 6.961, 6.14], [9.739, 0.756, 5.353], [0.872, 1.204, 11.31], [7.354, 10.144, 10.124], [4.377, 3.445, 6.921], [8.325, 4.834, 6.702], [2.793, 5.748, 7.068], [3.972, 4.904, 6.289], [1.731, 2.239, 8.991], [9.006, 8.667, 5.681], [4.638, 9.059, 11.708], [3.556, 9.954, 12.691], [6.05, 4.673, 8.929], [7.938, 0.414, 11.422], [5.438, 9.182, 6.757], [8.047, 7.608, 6.478], [8.058, 1.578, 7.124], [3.008, 2.623, 11.412], [1.858, 9.486, 14.905], [2.16, 9.079, 7.89], [0.265, 2.458, 6.93], [9.608, 6.411, 8.712], [4.755, 3.789, 8.481], [6.972, 3.905, 9.974], [1.062, 9.263, 12.452], [0.32, 10.203, 11.389], [3.973, 8.956, 6.082], [9.23, 6.871, 18.335], [6.451, 1.424, 7.002], [1.957, 2.042, 17.914], [3.294, 5.646, 10.927], [10.213, 9.863, 7.56], [10.187, 4.873, 11.393], [0.611, 3.747, 10.704], [1.187, 9.284, 5.483], [5.57, 6.072, 9.586], [3.114, 3.118, 15.239], [9.506, 5.06, 7.814], [9.741, 6.003, 10.29], [2.331, 9.122, 13.411], [5.422, 9.258, 8.4], [1.712, 4.614, 7.54], [3.032, 2.526, 6.807], [6.487, 8.022, 6.351], [5.645, 2.652, 6.29], [4.026, 6.576, 9.863], [9.346, 2.083, 6.264], [3.34, 6.514, 8.381], [2.411, 8.58, 6.354], [6.914, 4.845, 7.548], [6.885, 0.505, 12.692], [8.411, 7.38, 8.087], [0.516, 9.497, 9.981], [8.751, 4.319, 11.896], [1.618, 2.472, 10.598], [0.404, 7.352, 8.484], [8.251, 6.157, 5.764], [1.647, 2.975, 7.562], [6.047, 0.08, 6.198], [6.997, 0.592, 14.339], [5.942, 1.275, 8.534], [7.556, 3.396, 11.361], [10.173, 9.781, 5.939], [5.907, 10.409, 9.42], [8.738, 3.546, 5.78], [4.977, 10.451, 10.784], [0.667, 8.96, 8.504], [6.393, 3.362, 12.501], [9.28, 10.188, 11.869], [2.038, 5.628, 15.076], [7.031, 0.773, 17.25], [1.874, 4.454, 21.114], [8.871, 4.448, 21.121], [0.122, 0.312, 20.823], [0.127, 7.037, 22.216], [7.269, 8.116, 18.478], [3.721, 9.86, 16.976], [7.125, 5.563, 20.836], [8.712, 10.427, 16.852], [7.125, 0.314, 20.83], [5.376, 5.893, 22.647], [0.106, 3.034, 20.632], [3.623, 1.784, 22.216], [6.85, 6.254, 17.953], [1.872, 0.644, 22.633], [8.473, 0.328, 14.865], [5.371, 3.082, 22.6], [0.053, 9.16, 16.744], [1.882, 8.337, 22.579], [3.641, 8.286, 20.627], [0.118, 1.785, 22.215], [3.761, 3.911, 16.545], [3.632, 7.039, 22.215], [1.777, 4.261, 19.053], [8.878, 8.334, 22.593], [1.52, 3.072, 14.966], [1.878, 5.897, 22.639], [1.866, 3.084, 22.582], [5.378, 9.699, 21.111], [8.587, 5.175, 17.413], [8.874, 0.639, 22.64], [3.627, 0.314, 20.821], [5.382, 8.335, 22.59], [5.154, 0.8, 16.655], [3.505, 3.173, 18.581], [5.377, 4.448, 21.123], [1.871, 9.504, 18.943], [5.294, 5.334, 17.054], [4.668, 1.653, 18.293], [6.839, 4.019, 14.558], [5.369, 0.639, 22.638], [7.408, 8.621, 16.559], [8.949, 4.116, 18.976], [7.121, 1.785, 22.223], [4.964, 4.586, 18.866], [8.873, 9.698, 21.114], [10.06, 1.308, 17.445], [8.88, 5.892, 22.644], [3.631, 3.035, 20.634], [6.929, 4.108, 16.607], [3.629, 5.561, 20.831], [0.183, 8.221, 18.515], [5.809, 10.131, 14.897], [4.523, 7.223, 16.871], [3.573, 1.549, 15.39], [8.865, 3.082, 22.598], [7.119, 3.032, 20.638], [1.876, 9.703, 21.107], [10.181, 6.564, 15.517], [0.124, 5.56, 20.83], [3.623, 8.442, 18.34], [3.916, 3.656, 13.901], [0.217, 3.003, 18.455], [1.859, 7.335, 17.576], [8.885, 9.434, 18.862], [8.72, 4.311, 14.609], [1.413, 7.44, 15.621], [5.838, 5.732, 14.908], [0.121, 8.285, 20.63], [7.13, 7.039, 22.222], [0.197, 4.676, 14.898], [7.131, 8.283, 20.632], [8.2, 1.95, 11.041], [6.281, 2.019, 14.775], [1.64, 0.337, 16.707], [10.332, 4.204, 16.86], [4.523, 1.876, 12.675], [2.795, 5.43, 12.931], [5.762, 7.964, 14.997], [5.476, 9.042, 18.916], [2.756, 7.579, 13.662], [5.591, 8.32, 12.744]]}, "structure_after_r2SCAN": {"cell_angstrom": [10.5, 10.5, 28.0], "elements": "O O O O O O Si Si Si O O O Si O Si Si Si Si O O O O O Si O O O Si O O Si O O O Si O O O Si O O Si O O O O O Si Si O Si O O O O O Si O O Si O Si O Si Si Si O O Si O O O O Hf Hf O Hf Hf O O Hf O O O Hf O O O O O O O Hf O Hf O O O O O Hf Hf O O O Hf Hf Hf O Hf O Hf O O O Hf O Hf O O O O O Hf O O O O O Hf O O Hf O Hf O O O Hf O O Hf Hf O O O Dy O Dy Dy Dy O O O", "tags": "1100110000001101000110000111010110110110110000010000101110000101010101111222211212222121212221212122212221121111211212122121111222121111111122121111111111", "positions_angstrom": [[0.42, 5.294, 12.676], [3.945, 8.074, 10.494], [2.245, 6.961, 6.14], [9.739, 0.756, 5.353], [0.766, 1.18, 11.292], [7.294, 10.113, 10.117], [4.377, 3.445, 6.921], [8.325, 4.834, 6.702], [2.793, 5.748, 7.068], [3.972, 4.904, 6.289], [1.731, 2.239, 8.991], [9.006, 8.667, 5.681], [4.539, 9.056, 11.631], [3.44, 9.918, 12.619], [6.05, 4.673, 8.929], [7.856, 0.385, 11.42], [5.438, 9.182, 6.757], [8.047, 7.608, 6.478], [8.058, 1.578, 7.124], [2.879, 2.624, 11.442], [1.702, 9.426, 14.834], [2.16, 9.079, 7.89], [0.265, 2.458, 6.93], [9.608, 6.411, 8.712], [4.755, 3.789, 8.481], [7.026, 3.914, 9.929], [0.977, 9.186, 12.389], [0.228, 10.176, 11.379], [3.973, 8.956, 6.082], [8.833, 6.747, 18.024], [6.451, 1.424, 7.002], [1.575, 2.066, 17.62], [3.275, 5.621, 10.91], [10.213, 9.863, 7.56], [10.088, 4.844, 11.354], [0.49, 3.712, 10.652], [1.187, 9.284, 5.483], [5.559, 6.06, 9.602], [2.828, 3.053, 15.043], [9.506, 5.06, 7.814], [9.647, 5.992, 10.281], [2.235, 9.07, 13.36], [5.422, 9.258, 8.4], [1.712, 4.614, 7.54], [3.032, 2.526, 6.807], [6.487, 8.022, 6.351], [5.645, 2.652, 6.29], [4.007, 6.554, 9.859], [9.346, 2.083, 6.264], [3.34, 6.514, 8.381], [2.411, 8.58, 6.354], [6.914, 4.845, 7.548], [6.731, 0.48, 12.612], [8.411, 7.38, 8.087], [0.443, 9.497, 9.962], [8.687, 4.262, 11.95], [1.525, 2.45, 10.594], [0.404, 7.352, 8.484], [8.251, 6.157, 5.764], [1.647, 2.975, 7.562], [6.047, 0.08, 6.198], [6.754, 0.565, 14.257], [5.942, 1.275, 8.534], [7.49, 3.361, 11.344], [10.173, 9.781, 5.939], [5.864, 10.414, 9.415], [8.738, 3.546, 5.78], [4.877, 10.456, 10.732], [0.667, 8.96, 8.504], [6.259, 3.336, 12.4], [9.195, 10.155, 11.876], [1.865, 5.557, 15.009], [6.683, 0.709, 17.115], [1.466, 4.373, 20.922], [8.463, 4.367, 20.928], [-0.286, 0.232, 20.63], [-0.281, 6.957, 22.023], [6.892, 7.998, 18.295], [3.402, 9.834, 16.874], [6.717, 5.482, 20.643], [8.38, 10.36, 16.762], [6.717, 0.233, 20.637], [4.968, 5.813, 22.454], [-0.302, 2.953, 20.439], [3.215, 1.704, 22.023], [6.446, 6.177, 17.67], [1.464, 0.564, 22.44], [8.224, 0.297, 14.787], [4.963, 3.001, 22.408], [-0.3, 9.112, 16.627], [1.474, 8.257, 22.386], [3.233, 8.206, 20.435], [-0.29, 1.705, 22.022], [3.389, 3.814, 16.391], [3.224, 6.959, 22.023], [1.39, 4.21, 18.88], [8.47, 8.254, 22.4], [1.267, 3.119, 14.645], [1.47, 5.817, 22.446], [1.458, 3.003, 22.389], [4.969, 9.618, 20.919], [8.134, 5.014, 17.143], [8.466, 0.559, 22.448], [3.219, 0.233, 20.628], [4.974, 8.255, 22.398], [4.82, 0.77, 16.521], [3.11, 3.121, 18.398], [4.969, 4.368, 20.931], [1.477, 9.464, 18.744], [4.829, 5.296, 16.861], [4.294, 1.614, 18.145], [6.481, 4.052, 14.428], [4.961, 0.558, 22.446], [7.027, 8.574, 16.4], [8.531, 4.006, 18.741], [6.713, 1.705, 22.03], [4.528, 4.58, 18.679], [8.465, 9.618, 20.921], [9.691, 1.25, 17.354], [8.472, 5.811, 22.452], [3.223, 2.954, 20.442], [6.393, 3.979, 16.444], [3.221, 5.481, 20.638], [-0.221, 8.073, 18.326], [5.509, 10.135, 14.74], [4.045, 7.193, 16.649], [3.312, 1.49, 15.114], [8.457, 3.002, 22.406], [6.711, 2.952, 20.445], [1.467, 9.622, 20.915], [10.102, 6.682, 15.192], [-0.284, 5.479, 20.637], [3.248, 8.387, 18.205], [3.8, 3.628, 13.829], [-0.167, 2.982, 18.269], [1.507, 7.233, 17.52], [8.493, 9.31, 18.699], [8.317, 4.596, 14.79], [1.351, 7.382, 15.52], [5.413, 5.711, 14.73], [-0.287, 8.204, 20.437], [6.722, 6.958, 22.03], [-0.055, 4.748, 14.762], [6.723, 8.203, 20.44], [8.139, 1.917, 11.041], [6.034, 2.002, 14.62], [1.289, 0.202, 16.688], [10.033, 4.214, 16.685], [4.36, 1.757, 12.71], [2.691, 5.352, 12.89], [5.449, 7.943, 14.854], [5.109, 8.934, 18.741], [2.74, 7.545, 13.62], [5.512, 8.318, 12.639]]}, "notes_on_the_results": {"known_limit": "Where our DFT code holds a lanthanide's 4f shell in the core, it uses pslibrary's PAW files with an added f projector. That projector was set by agreement with VASP, so a repeat in VASP isn't wholly independent. "}, "run_times": ["melt and quench of 2 cells with the learned potential PET-MAD, 64 runs (154 atoms): 2,453 to 8,651 s each on 4 vCPUs (AMD EPYC, Intel Xeon).", "r²SCAN relaxation in our DFT code, 128 runs (154 atoms): 119 to 1,497 s each on 16 vCPUs (AMD EPYC, Intel Xeon).", "HSE06 single point in our DFT code, 4 runs (154 atoms): 420 to 805 s each on 16 vCPUs (AMD EPYC, Intel Xeon)."]}